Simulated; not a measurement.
{"formula": "Y5IrAg4", "space_group": "P4/mmm", "property": "Bader charges", "method": {"name": "r²SCAN, with Bader's analysis of the density", "program": "our DFT code", "known_error": "In our tests on over 100 crystals, our DFT code's and VASP's mean charges of an element differed by 0.01 e in the median, and by about 0.3 e at most, in perchlorates, where our DFT code's match a calculation with all the electrons."}, "notes": ["Sites are numbered by element in the order of the structure's list, and are given only where an element's atoms differ by 0.05 e or more.", "A Bader charge is not an oxidation state: in a salt it's usually smaller, and in an alloy it also counts how the atoms share the space.", "Our own script averages the atoms' charges, and gives any maximum of the density on a bond between two like atoms of a non-metal or metalloid to those atoms.", "Electrons between the atoms, as in an electride, count as an atom's unless the density has a maximum there.", "The values leave out spin–orbit coupling."], "structure": {"cell": {"a": 3.552, "c": 18.225}, "sites": [["Y", "1a", 0, 0, 0], ["Y", "2g", 0, 0, 0.2038], ["Y", "2g", 0, 0, 0.4108], ["Ir", "1d", 0.5, 0.5, 0.5], ["Ag", "2h", 0.5, 0.5, 0.1013], ["Ag", "2h", 0.5, 0.5, 0.3053]], "relaxed_in": "r²SCAN", "starting_structure": "a calculated one from the Alexandria database"}, "values": {"mean_charges_e": {"Y": 1.62, "Ir": -2.05, "Ag": -1.51}, "charges_of_unlike_sites_e": {"Y1": 1.59, "Y2": 1.59, "Y3": 1.66, "Ag1": -1.58, "Ag2": -1.43}, "mean_basin_volumes_Å3": {"Y": 16.4, "Ir": 29.7, "Ag": 29.6}}, "ground_state": {"method": "r²SCAN", "program": "our DFT code", "energy_above_hull_meV_per_atom": 23, "magnetic_order": "none"}, "run_times": {"this_property": ["Our DFT code, r²SCAN single point with Bader charges (10 atoms, 392 k-points): 29 s on 4 vCPUs (AMD EPYC)."]}}